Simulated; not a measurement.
{"formula": "Ti2Nb5", "space_group": "I4/mmm", "property": "magnetocrystalline anisotropy and orbital moments", "method": {"name": "r²SCAN with spin–orbit coupling, in the projected form, by second variation, summed by tetrahedra", "program": "dft", "known_error": "On 20 ferromagnetic metals in our tests, given their measured structures and orders, it had the measured easy direction for 16 and the anisotropy constant within a factor of two for 10, but another order can reverse its sign. r²SCAN has no unique form for spins that can tilt. On 60 random magnets with small cells, in the DFT code but with smearing, older PAW data and coarser k-meshes, the spin–orbit part in its multicollinear form, which we trust less, differed from the projected form's by a median of 21%, and had the other sign for 6. In the projected form, second variation came within 10% of self-consistent runs for 56 of the 58 of those that had both."}, "notes": ["In the calculated order, spins are opposed in half of the Ti–Ti pairs at 2.89 Å and in all at 3.30 Å. The real crystal's pattern can be another.", "The anisotropy is for 0 K, and includes the dipolar energy. We haven't tested the orbital moments against measurements.", "An element's sites are numbered as they come in the structure.", "The remaining notes are on the crystal's structure and ground state.", "r²SCAN can give a metal moments that are too large, or that the real one lacks, and can choose the wrong order."], "caution": "Some of these results are doubtful; see the notes after them.", "values": {"anisotropy_constant_MJ_per_m3": 0.0034, "anisotropy_energy_meV_per_magnetic_atom": 0.0013, "hard_axis": "[110]", "direction_is_clear_of_the_k_point_error": false, "orbital_moments_μB": {"spins along c": {"Ti": -0.02, "Nb3": -0.004}, "spins along [1 −1 0]": {"Ti": -0.02, "Nb3": -0.004}}}, "structure": {"cell": {"a": 3.3, "c": 22.97}, "sites": [["Ti", "4e", 0, 0, 0.287], ["Nb", "2a", 0, 0, 0], ["Nb", "4e", 0, 0, 0.1425], ["Nb", "4e", 0, 0, 0.4275]], "relaxed_in": "r²SCAN", "starting_structure": "a calculated one from the Alexandria database"}, "ground_state": {"method": "r²SCAN", "program": "dft", "energy_above_hull_meV_per_atom": 29, "magnetic_order": "antiferromagnetic"}, "notes_on_the_results": {"notes": ["Spin–orbit coupling is added to the collinear state by second variation. In r²SCAN the spin moments within atomic spheres are Ti ±0.73, Nb2 ±0.05, Nb3 ±0.08 μB.", "The easiest direction comes out as c. Spins along [1 −1 0] cost 0.0013 meV per magnetic atom more, and along [110], the hardest, 0.0563. The barrier between the first two is K = 0.0034 MJ/m³, to within about 0.0025 from the k-points and how they are summed. K is too near its error, so which direction is easier isn't settled. The order has less symmetry than the crystal, and this is for the domain whose spins are reversed by the shortest step along [1 −1 1] and kept by that along [111].", "In meV per magnetic atom, the energy along [1 −1 0] less that along c is made of +0.0000 from spin–orbit coupling in second variation with smearing, +0.0020 from removing the smearing and −0.0007 from the dipolar fields between the atoms (without a sample's shape). Half the change in each element's spin–orbit energy is Ti −0.0003, Nb +0.0006. That splits what two elements cause together equally between them, and would add up to the first part if second order were exact. Here the shares add up to +0.0004, which is far from it, so they are at best a rough guide to which element causes the anisotropy.", "Orbital moments are means over a site's atoms, projected on orthogonalised (Löwdin) atomic orbitals, in second variation, and positive where parallel to the atom's spin.", "The elements' parts add up to far more than the first part, as second order isn't enough, so second variation may be far off a self-consistent result.", "The dipolar part is summed over the spin density of the run without spin–orbit coupling. It leaves out each atom's field on itself, taking an atom to be all the points that lie nearest to it.", "In its projected form, r²SCAN sees the spin density only along the direction that is being tested, so a tilt of the spins away from that direction has no exchange field.", "The finest k-mesh has 1,280 points. The directions' energies are summed on it by tetrahedra, which have no smearing but converge more slowly with the k-mesh. The density, the spin and orbital moments and the elements' shares have a Gaussian smearing of 0.1 eV. The PAW data and the cutoff, of 396 eV, are the defaults of the DFT code.", "The remaining notes are on the crystal's structure and ground state.", "In its magnetic order, a distortion strains the crystal by up to 1.3%, which is averaged out in the structure that is given."]}, "run_times": {"this_property": ["r²SCAN single point (14 atoms, 160 k-points, spin-polarised): 19 s on 8 vCPUs (Intel Xeon).", "NumPy and SciPy, dipolar sum over the spin density: 4 s on 8 vCPUs (Intel Xeon).", "r²SCAN single point with force-theorem magnetic anisotropy, continued from the converged state, 2 runs (14 atoms, 160 k-points, spin-polarised): 46 s and 2.5 min (1,280-point k-mesh for the non-self-consistent bands) on 8 vCPUs (Intel Xeon).", "Together these used 30 vCPU-minutes."]}}